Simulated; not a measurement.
{"formula": "Rb2NbSe2S", "space_group": "C2/m", "property": "electric field gradients and quadrupole couplings", "method": {"name": "r²SCAN+rVV10", "program": "dft", "known_error": "In our tests on 74 crystals, 83 quadrupole couplings of various elements lay typically 10% from the measured ones, and within 25% four times in five, though small ones can be far off."}, "notes": ["The gradients are for atoms at rest. Vzz is the tensor's principal value of largest size. A coupling is the size of eQVzz/h, for the isotope's tabulated quadrupole moment Q (Stone, IAEA, INDC(NDS)-0833, 2021). A site's number counts its element's sites in the structure's order."], "caution": "Some of these results are doubtful; see the notes after them.", "structure": {"cell": {"a": 14.048, "b": 7.182, "c": 10.07, "beta": 126.86}, "sites": [["Rb", "4i", 0.0831, 0, 0.3522], ["Rb", "4i", 0.2908, 0, 0.1807], ["Nb", "4i", 0.3921, 0, 0.8324], ["Se", "4i", 0.1976, 0, 0.771], ["Se", "4i", 0.3946, 0, 0.5957], ["S", "4g", 0, 0.2384, 0]], "relaxed_in": "r²SCAN+rVV10", "starting_structure": "a calculated one from the Open Quantum Materials Database"}, "values": {"sites": {"Rb1": {"Vzz_1e21_V_per_m2": 1.98, "asymmetry": 0.71, "isotope": "87Rb", "quadrupole_coupling_size_MHz": 6.38, "highest_NQR_line_MHz": 3.45}, "Rb2": {"Vzz_1e21_V_per_m2": 2.02, "asymmetry": 0.48, "isotope": "87Rb", "quadrupole_coupling_size_MHz": 6.52, "highest_NQR_line_MHz": 3.38}, "Nb": {"Vzz_1e21_V_per_m2": -9.16, "asymmetry": 0.82, "Vzz_axis": "at 53° to its shortest bond (to S)", "isotope": "93Nb", "quadrupole_coupling_size_MHz": 70.8, "highest_NQR_line_MHz": 11.1}, "Se1": {"Vzz_1e21_V_per_m2": 4.42, "asymmetry": 0.17}, "Se2": {"Vzz_1e21_V_per_m2": 4.5, "asymmetry": 0.27}, "S": {"Vzz_1e21_V_per_m2": -2.26, "asymmetry": 0.23, "isotope": "33S", "quadrupole_coupling_size_MHz": 3.79, "highest_NQR_line_MHz": 1.91}}}, "ground_state": {"method": "r²SCAN+rVV10", "program": "dft", "energy_above_hull_meV_per_atom": 34, "magnetic_order": "none"}, "notes_on_the_results": {"notes": ["By Löwdin's projections, Nb's d orbitals hold 4.02 electrons, and dxy + dx²−y² − (dxz + dyz)/2 − dz² is −0.26, with z along the axis of Vzz. These counts move charge from anions to cations, so they compare only between sites with like neighbours, and to about 0.03 electron. A positive imbalance makes Vzz more positive, but uneven p orbitals, which aren't counted, often outweigh it.", "Where the asymmetry is near 1, Vzz's sign and axis say little.", "The remaining notes are on the crystal's structure and ground state.", "At its size, the gap in r²SCAN+rVV10 is typically 20 to 40% too narrow, by our tests, and can be under half the real one."]}, "run_times": {"this_property": ["r²SCAN+rVV10 single point with electric field gradients (12 atoms, 108 k-points): 14 s on 16 vCPUs (Intel Xeon).", "r²SCAN+rVV10 single point (12 atoms, 108 k-points): 17 s on 16 vCPUs (Intel Xeon).", "Together these used 8.3 vCPU-minutes."]}}